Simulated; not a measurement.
{"formula": "RbCuCl3", "space_group": "C2/c", "property": "Bader charges", "method": {"name": "r²SCAN+U+rVV10 (U = 3 eV on Cu), with Bader's analysis of the density", "program": "our DFT code", "known_error": "In our tests on over 100 crystals, our DFT code's and VASP's mean charges of an element differed by 0.01 e in the median, and by about 0.3 e at most, in perchlorates, where our DFT code's match a calculation with all the electrons."}, "notes": ["Sites are numbered by element in the order of the structure's list, and are given only where an element's atoms differ by 0.05 e or more.", "A Bader charge is not an oxidation state: in a salt it's usually smaller, and in an alloy it also counts how the atoms share the space.", "Our own script averages the atoms' charges, and gives any maximum of the density on a bond between two like atoms of a non-metal or metalloid to those atoms.", "The remaining notes are on the crystal's structure and ground state.", "In our tests on five chlorides and bromides, the gap in r²SCAN with a U was up to 1.5 eV too narrow.", "r²SCAN+U+rVV10 can choose the wrong magnetic order, or give one to a crystal that really has none."], "values": {"mean_charges_e": {"Rb": 0.88, "Cu": 1.01, "Cl": -0.63}, "charges_of_unlike_sites_e": {"Cl1": -0.59, "Cl2": -0.65, "Cl3": -0.65}, "mean_basin_volumes_Å3": {"Rb": 27.5, "Cu": 10.5, "Cl": 28.6}}, "structure": {"cell": {"a": 11.936, "b": 6.847, "c": 12.111, "beta": 90.8}, "sites": [["Rb", "8f", 0.1665, 0.4798, 0.3733], ["Cu", "4a", 0, 0, 0], ["Cu", "4e", 0, 0.9582, 0.25], ["Cl", "8f", 0.075, 0.2036, 0.1379], ["Cl", "8f", 0.0845, 0.2753, 0.6433], ["Cl", "8f", 0.1644, 0.0179, 0.9054]], "relaxed_in": "r²SCAN+U+rVV10 (U = 3 eV on Cu)", "starting_structure": "a calculated one from the Materials Project"}, "ground_state": {"method": "r²SCAN+U+rVV10", "program": "our DFT code", "energy_above_hull_meV_per_atom": 0, "magnetic_order": "antiferromagnetic"}, "run_times": {"this_property": ["Our DFT code, r²SCAN+U+rVV10 single point with Bader charges (40 atoms, 54 k-points, spin-polarised): 2.4 min on 16 vCPUs (AMD EPYC)."]}}